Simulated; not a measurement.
{"series": "Capture at the (+1/0) level of interstitial Cu, in several hosts", "what_changes": "the host", "about": "These values are gathered from the members' own records, and the series may have further members that aren't given here. A pair of members is compared in the methods that have both. The methods disagree on it if two put it in opposite orders, each by more than any stated margin, and it's otherwise too close to tell if one is within that margin. Signs are counted likewise. A percentage is null where the mean size is within the margin. Agreement between methods doesn't show that they're right.", "quantities": [{"quantity": "the level above the valence band, in eV", "methods_and_checks": ["DFT, in supercells of 120 to 224 sites, with the screened hybrid HSE06, r²SCAN with 1/ε∞ of exact exchange (DD-r²SCAN), the middle-range hybrid HISS and plain r²SCAN. Each has its own band edges and its own curves, along the line between the two charges' minima. A small v is a vacancy. HSE06's levels passed their lab check, missing 55 measured ones, mostly in Si, Ge and GaN, by 0.13 eV on average (10% of the gap), while HISS's and r²SCAN's failed it. HSE06's differences within a host missed by 0.14 eV, nearly their own mean size, its only three in oxides were about 0.4 eV too shallow, and no gate oxide or silicon nitride was checked."], "members": [{"member": "Cu_i in SiGe, ordered as zinc blende (the real alloy is random)", "HSE06": 0.91, "DD-r²SCAN": 0.82, "HISS": 1.18, "r²SCAN": 0.56}, {"member": "Cu_i in silicon", "note": "Its own record has further notes.", "HSE06": 1.04, "DD-r²SCAN": 0.96, "HISS": 1.32, "r²SCAN": 0.65}, {"member": "Cu_i in monoclinic HfO₂", "note": "0 is never the stable charge.", "HSE06": 5.01, "DD-r²SCAN": 5.53, "HISS": 5.77, "r²SCAN": 4.15}, {"member": "Cu_i in α-quartz SiO₂", "note": "0 is never the stable charge. Its own record has further notes.", "HSE06": 6.5, "DD-r²SCAN": 8.44, "HISS": 7.47, "r²SCAN": 5.47}, {"member": "Cu_i in α-Al₂O₃", "note": "0 is never the stable charge. Its own record has further notes.", "HSE06": 7.71, "DD-r²SCAN": 8.89, "HISS": 8.53, "r²SCAN": 6.81}], "agreement": {"margin": 0.03, "all methods": {"on_each_member's_sign": {"agree": 5, "disagree": 0}, "on_each_pair's_order": {"agree": 10, "disagree": 0}}, "DD-r²SCAN against HSE06": {"on_each_member's_sign": {"agree": 5, "disagree": 0}, "on_each_pair's_order": {"agree": 10, "disagree": 0}, "mean_difference": 0.694, "mean_absolute_difference_as_percent_of_the_mean_size": 18.0, "mean_absolute_difference_in_changes_between_members_as_percent_of_their_mean_size": 27.9}, "HISS against HSE06": {"on_each_member's_sign": {"agree": 5, "disagree": 0}, "on_each_pair's_order": {"agree": 10, "disagree": 0}, "mean_difference": 0.62, "mean_absolute_difference_as_percent_of_the_mean_size": 14.6, "mean_absolute_difference_in_changes_between_members_as_percent_of_their_mean_size": 10.2}, "r²SCAN against HSE06": {"on_each_member's_sign": {"agree": 5, "disagree": 0}, "on_each_pair's_order": {"agree": 10, "disagree": 0}, "mean_difference": -0.706, "mean_absolute_difference_as_percent_of_the_mean_size": 16.7, "mean_absolute_difference_in_changes_between_members_as_percent_of_their_mean_size": 9.8}}}, {"quantity": "the mean of the two charges' relaxation energies, in eV", "methods_and_checks": ["DFT, in supercells of 120 to 224 sites, with the screened hybrid HSE06, r²SCAN with 1/ε∞ of exact exchange (DD-r²SCAN), the middle-range hybrid HISS and plain r²SCAN. Each has its own band edges and its own curves, along the line between the two charges' minima. A small v is a vacancy. These missed their lab check: 20 in HSE06, mostly in GaN, were too large by 0.17 eV on average (53% of their mean), as an offset and not a factor, though changes within a host were good to 28%."], "members": [{"member": "Cu_i in SiGe, ordered as zinc blende (the real alloy is random)", "HSE06": 0.01, "DD-r²SCAN": 0.02, "HISS": 0.02, "r²SCAN": 0.02}, {"member": "Cu_i in silicon", "note": "Its own record has further notes.", "HSE06": 0.01, "DD-r²SCAN": 0.01, "HISS": 0.01, "r²SCAN": 0.01}, {"member": "Cu_i in monoclinic HfO₂", "note": "0 is never the stable charge. HSE06's, DD-r²SCAN's, HISS's and r²SCAN's rest on an extended curve.", "HSE06": 1.12, "DD-r²SCAN": 1.2, "HISS": 1.25, "r²SCAN": 1.06}, {"member": "Cu_i in α-quartz SiO₂", "note": "0 is never the stable charge. Its own record has further notes. HSE06's and r²SCAN's rest on an extended curve. In DD-r²SCAN and HISS the relaxation energy of Cu_i(0) is from a calculated point that the curves leave out, where the carrier has partly spread.", "DD-r²SCAN": 2.34, "HISS": 2.29}, {"member": "Cu_i in α-Al₂O₃", "note": "0 is never the stable charge. Its own record has further notes. HSE06's, DD-r²SCAN's, HISS's and r²SCAN's rest on an extended curve.", "HSE06": 1.91, "DD-r²SCAN": 2.18, "HISS": 2.22, "r²SCAN": 1.85}]}, {"quantity": "the classical barrier to capturing an electron, in eV, where the level is in the gap and the curves give one under 2.5", "methods_and_checks": ["DFT, in supercells of 120 to 224 sites, with the screened hybrid HSE06, r²SCAN with 1/ε∞ of exact exchange (DD-r²SCAN), the middle-range hybrid HISS and plain r²SCAN. Each has its own band edges and its own curves, along the line between the two charges' minima. A small v is a vacancy. These missed their lab check: half of 16 in HSE06 were 0.12 to 2.3 eV where the measured activation energy is under 0.09, so a high one doesn't show that the real capture is slow."], "members": [{"member": "Cu_i in SiGe, ordered as zinc blende (the real alloy is random)"}, {"member": "Cu_i in silicon", "note": "Its own record has further notes. DD-r²SCAN's rests on an extended curve."}, {"member": "Cu_i in monoclinic HfO₂", "note": "0 is never the stable charge. HSE06's, DD-r²SCAN's, HISS's and r²SCAN's rest on an extended curve.", "HSE06": 0.02, "DD-r²SCAN": 0.0, "HISS": 0.03, "r²SCAN": 0.08}, {"member": "Cu_i in α-quartz SiO₂", "note": "0 is never the stable charge. Its own record has further notes. HSE06's, DD-r²SCAN's, HISS's and r²SCAN's rest on an extended curve.", "HSE06": 0.05, "DD-r²SCAN": 0.04, "HISS": 0.01, "r²SCAN": 0.08}, {"member": "Cu_i in α-Al₂O₃", "note": "0 is never the stable charge. Its own record has further notes. HSE06's, DD-r²SCAN's, HISS's and r²SCAN's rest on an extended curve."}]}, {"quantity": "the classical barrier to capturing a hole, in eV, where the level is in the gap and the curves give one under 2.5", "methods_and_checks": ["DFT, in supercells of 120 to 224 sites, with the screened hybrid HSE06, r²SCAN with 1/ε∞ of exact exchange (DD-r²SCAN), the middle-range hybrid HISS and plain r²SCAN. Each has its own band edges and its own curves, along the line between the two charges' minima. A small v is a vacancy. These missed their lab check: half of 16 in HSE06 were 0.12 to 2.3 eV where the measured activation energy is under 0.09, so a high one doesn't show that the real capture is slow."], "members": [{"member": "Cu_i in SiGe, ordered as zinc blende (the real alloy is random)", "note": "HSE06's is over 2.5."}, {"member": "Cu_i in silicon", "note": "Its own record has further notes. HSE06's is over 2.5."}, {"member": "Cu_i in monoclinic HfO₂", "note": "0 is never the stable charge. HSE06's is over 2.5."}, {"member": "Cu_i in α-quartz SiO₂", "note": "0 is never the stable charge. Its own record has further notes. HSE06's is over 2.5."}, {"member": "Cu_i in α-Al₂O₃", "note": "0 is never the stable charge. Its own record has further notes. HSE06's is over 2.5."}]}]}